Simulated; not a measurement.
{"formula": "NaLuPo2", "space_group": "R-3m", "property": "refractive index and optical absorption", "method": {"name": "r²SCAN+rVV10 by independent particles, moved to HSE06's gap, without excitons, local fields, phonons or spin–orbit coupling", "program": "dft", "known_error": "In our test on PbTe, whose gap spin–orbit coupling nearly closes, this method falsely made it a solar cell of 28% efficiency."}, "notes": ["If p, d or f levels of Po form a band edge, spin–orbit coupling mixes them, which can shrink the spread between polarisations.", "The onsets share the error of HSE06's gap. We have no test against measurement on compounds of Po or At, and in our tests on 56 of Tl, Pb or Bi, HSE06 without spin–orbit coupling missed the measured gap by 0.5 eV on average, and was usually too wide.", "The remaining notes are on the crystal's structure and ground state.", "Nearly all the compounds of Po from which the hull is built are copies of like elements' compounds, so a missing competing phase is likelier than usual.", "Without spin–orbit coupling, the gap in r²SCAN+rVV10 of a compound of Pb, Bi or Po can be far wider than the real one, as it is in PbTe and Bi₂Te₃.", "With spin–orbit coupling a gap in r²SCAN+rVV10 is usually too narrow, so it needn't be nearer the real one than the gap without."], "caution": "Some of these results are doubtful; see the notes after them.", "values": {"refractive_index_at_long_wavelengths": 2.89, "electronic_permittivity": 8.37, "refractive_index_at_589_nm": 3.57, "refractive_index_at_589_nm_by_polarisation": {"across c": 3.77, "along c": 3.11}, "birefringence_at_long_wavelengths": 0.233, "birefringence_at_589_nm": 0.665, "abbe_number": null, "onset_of_direct_absorption_at_1_per_μm_eV": 2.23, "onset_above_band_gap_eV": 0.59, "onset_of_direct_absorption_at_10_per_μm_eV": 2.44, "direct_absorption_at_589_nm_per_μm": 0, "efficiency_of_an_ideal_solar_cell_0.5_μm_thick_by_direct_absorption_percent": 12.6}, "structure": {"cell": {"a": 4.433, "c": 22.802}, "sites": [["Na", "3a", 0, 0, 0], ["Lu", "3b", 0, 0, 0.5], ["Po", "6c", 0, 0, 0.2444]], "relaxed_in": "r²SCAN+rVV10", "starting_structure": "a guess, made by putting other elements into another crystal's structure, with its cell estimated from like compounds, by learned potentials and a fit to DFT's volumes"}, "ground_state": {"method": "r²SCAN+rVV10", "program": "dft", "energy_above_hull_meV_per_atom": 0, "magnetic_order": "none"}, "notes_on_the_results": {"notes": ["Spin–orbit coupling takes much of HSE06's gap, so this spectrum, which lacks it, may be far from the real one.", "Every transition is moved up by 0.03 eV, which makes the least direct gap 2.14 eV, as in HSE06. The band gap in HSE06 is 1.64 eV, and without phonons nothing is absorbed between the two.", "The transition across r²SCAN+rVV10's least direct gap, at Γ, is allowed: its Kane energy 2|p|²/m is 12.11 eV, as a mean over polarisations (18 across c and 0.00 along c). That is summed over the 2 transitions within about 0.03 eV of the lowest.", "Some polarisation reaches 1 per μm at 2.20 eV, and at 2.50 eV all of them do, a spread of 0.31 eV. By axis, it is first reached at 2.20 eV across c and 2.50 eV along c.", "Up to 9 eV, the mean ε₂, smoothed by 0.1 eV, has peaks of 16 at 2.8 eV, 12 at 4.8 eV and 3.8 at 7.9 eV.", "The mean index rises by 1.0810 from 656 to 486 nm, for an Abbe number of 2.4, which doesn't count, since the crystal absorbs at or near those wavelengths.", "Sunlight (AM1.5G) offers 24.5 mA/cm² above the band gap of 1.64 eV, of which a film 500 nm thick on a mirror, with no reflection at its front, absorbs 10.4 by direct transitions. With only the radiative loss of a perfect absorber with that gap, a film's efficiency would be 12.6%. With so indirect a gap a real film also absorbs with a phonon's help, as silicon does, and could be far more efficient.", "Spin–orbit coupling, which is left out, narrows the least direct gap by 0.91 eV, and may move the onsets by as much. The absorption at 589 nm could then be much stronger. A solar cell's efficiency could be far from this one."]}, "run_times": {"this_property": ["HSE06 single point with band energies (4 atoms, 108 k-points, bands at 2 k-points): 31 s on 16 vCPUs (Intel Xeon).", "r²SCAN+rVV10 single point with independent-particle optics, 2 runs (4 atoms, 196 k-points): 35 s (1 k-point for the optics, 14 empty bands) and 7.6 min (29 empty bands, k·p interpolation between the k-points) on 4 vCPUs (Intel Xeon).", "Together these used 41 vCPU-minutes."]}}